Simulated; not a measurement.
{"formula": "Mo4Mn2Zn3C3", "space_group": "C2/c", "property": "Bader charges", "method": {"name": "r²SCAN, with Bader's analysis of the density", "program": "our DFT code", "known_error": "In our tests on over 100 crystals, our DFT code's and VASP's mean charges of an element differed by 0.01 e in the median, and by about 0.3 e at most, in perchlorates, where our DFT code's match a calculation with all the electrons."}, "notes": ["A Bader charge is not an oxidation state: in a salt it's usually smaller, and in an alloy it also counts how the atoms share the space.", "Our own script averages the atoms' charges, and gives any maximum of the density on a bond between two like atoms of a non-metal or metalloid to those atoms.", "Electrons between the atoms, as in an electride, count as an atom's unless the density has a maximum there.", "The remaining notes are on the crystal's structure and ground state.", "r²SCAN can give a metal moments that are too large, or that the real one lacks, and can choose the wrong order."], "structure": {"cell": {"a": 8.935, "b": 5.158, "c": 13.564, "beta": 102.91}, "sites": [["Mo", "8f", 0.1123, 0.0841, 0.0875], ["Mo", "8f", 0.2209, 0.0844, 0.4125], ["Mn", "8f", 0.0555, 0.4151, 0.9126], ["Zn", "4e", 0, 0.9044, 0.25], ["Zn", "8f", 0.1595, 0.4237, 0.2496], ["C", "4c", 0.25, 0.25, 0], ["C", "8f", 0.0815, 0.2552, 0.5001]], "relaxed_in": "r²SCAN", "starting_structure": "a calculated one from the Open Quantum Materials Database"}, "values": {"mean_charges_e": {"Mo": 0.89, "Mn": 0.76, "Zn": -0.22, "C": -1.47}, "mean_basin_volumes_Å3": {"Mo": 14.0, "Mn": 10.7, "Zn": 15.6, "C": 9.3}}, "ground_state": {"method": "r²SCAN", "program": "our DFT code", "energy_above_hull_meV_per_atom": 98, "magnetic_order": "ferromagnetic"}, "run_times": {"this_property": ["Our DFT code, r²SCAN single point with Bader charges (24 atoms, 300 k-points, spin-polarised): 56 s on 16 vCPUs (AMD EPYC)."]}}